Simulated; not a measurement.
{"material": "P6₃/mmc La(0001) on Pm-3m Cu₃Au(100)", "family": "joints between two conductors", "design": {"substrate": "Cu3Au", "film": "La", "fit": 1}, "method": "One abrupt interface between two stoichiometric slabs in vacuum, at 0 K, with the film strained to the substrate. Each crystal was relaxed beforehand in r²SCAN+rVV10 in VASP. The learned potential PET-MAD ranked its faces and endings, and with D3 chose the arrangement, and but for a ferromagnet set the film's thinning and inner displacements and each slab's far face, which DFT holds as they are. r²SCAN+rVV10 in our DFT code (PAW, 480 eV, dipole correction) relaxed up to 6 Å on each side of the interface, and the same atoms of each slab alone, for up to three pairs of endings. The values are those of the pair with the highest work of separation less what its two cuts cost in the potential.", "check_against_measurements": {"summary": "The works were compared with published values for 30 pairs. The 6 pairs of solid elements, whose values rest on estimated surface energies, were 0.27 J/m² off (root mean square), but the 24 of a metal on a carbide, nitride or boride, mostly measured as liquid drops and then raised by 28% (the median by which the solid metals' calculated surface energies exceed their liquids' measured surface tensions), were 1.3 J/m² too high on average, and their differences hardly beat predicting none (1.15 against 1.26 J/m²). The work functions of 41 faces, nearly all of elements, were 0.31 eV off, and 0.11 eV too low on average. Works between other compounds, and the distance, are unchecked. About a fifth of the library was added after this comparison: most of its magnets, ordered alloys and semimetals, every crystal of over 24 atoms, and those with Pr, Nd or a noble gas.", "properties": {"work of separation": {"bar": "missed, with an error in a change of 1.18 J/m², against a bar of 0.45 and 1.44 for predicting no change", "least_change_taken_as_resolved": "1.45 J/m²"}, "contact potential": {"bar": "missed, with an error in a change of 0.41 eV, against a bar of 0.30 and 0.82 for predicting no change", "least_change_taken_as_resolved": "0.45 eV"}}}, "known_limit": "Where a line on other endings gives only their values, their warnings weren't printed. Such an ending may have a field, charge in its bands, next to no gap or rearranged atoms, as about half of those in a test of junctions did.", "warnings": ["Nothing tests whether the two crystals would react, or whether this interface could be grown. Other faces, endings or oxygen contents can give very different values."], "caution": "Some of these results are doubtful; see the notes after them.", "substrate": {"formula": "Cu3Au", "space_group": "Pm-3m", "lattice_lengths_A": [3.726, 3.726, 3.726], "face": "(100)", "cells_in_the_ending": 1, "outer_planes_before_relaxing": "CuAu, Cu₂ at 1.9 Å", "bare_work_function_eV": 4.92}, "film": {"formula": "La", "space_group": "P6_3/mmc", "lattice_lengths_A": [3.75, 3.75, 11.956], "face": "(0001)", "cells_in_the_ending": 1, "outer_planes_before_relaxing": "La, La at 3.0 Å", "bare_work_function_eV": 3.39}, "fit": "6 cells of La(0001) on 5 of Cu₃Au(100), with [11-20] along [010], in 69.4 Å² and 104 atoms; the film is strained by −0.7% and −4.4% in the plane and +3.4% along its normal", "values": {"work_of_separation_J_per_m2": 2.66, "shortest_distance_across_A": 2.83, "contact_potential_eV": -1.53}, "standard_errors": {"work_of_separation_J_per_m2": 0.05, "contact_potential_eV": 0.16, "shortest_distance_across_A": 0.02}, "definitions": {"work_of_separation_J_per_m2": "The energy to part the interface into two relaxed slabs, with the film still strained.", "shortest_distance_across_A": "The shortest distance between an atom of the substrate and one of the film.", "contact_potential_eV": "The film's work function less the substrate's, on the bare faces that join.", "standard_errors": "Rough allowances for tied endings, a field in a slab or charge in r²SCAN's bands. They aren't statistical, and leave out the method's own error."}, "search": ["the learned potential PET-MAD, with D3's dispersion, relaxed 32 placings of 2 pairs of endings, and has a work of separation of 2.77 J/m² for this one", "Cu₃Au ends, before relaxing and in one cell of its face, in CuAu, Cu₂ at 1.9 Å", "La ends, before relaxing and in one cell of its face, in La, La at 3.0 Å"], "other_endings": ["in the same DFT with Cu₃Au ending in Cu₂, CuAu at 1.9 Å, which ranks 0.11 J/m² behind: contact potential −1.20 eV and work of separation 2.55 J/m²", "another pair of endings ties with the first, in this ranking or in the potential's alone, so its values could have come first"], "bonding": "shortest distance across 2.83 Å (La–Cu, the film's atom first); contacts within 1.17 times their covalent radii and 0.7 Å of both atoms' shortest: La–Cu 11.5 per nm² at 2.83–3.68 Å, La–Au 15.8 per nm² at 2.89–3.44 Å", "structure": {"cell_A": [[3.726, 0.0, 0.0], [0.0, 18.63, 0.0], [0.0, 0.0, 38.4]], "symbols": "Cu Cu Cu Au Cu Cu Cu Au Cu Cu Cu Au Cu Cu Cu Au Cu Cu Cu Au Cu Cu Cu Au Cu Cu Cu Au Cu Cu Cu Au Cu Cu Cu Au Cu Cu Cu Au Cu Cu Cu Au Cu Cu Cu Au Cu Cu Cu Au Cu Cu Cu Au Cu Cu Cu Au Cu Cu Cu Au Cu Cu Cu Au Cu Cu Cu Au Cu Cu Cu Au Cu Cu Cu Au La La La La La La La La La La La La La La La La La La La La La La La La", "substrate_atoms": 80, "positions_from_the_learned_potential_A": [[3.72, 1.86, 7.11], [1.86, 18.62, 7.11], [1.86, 1.86, 8.91], [3.73, 18.63, 8.92], [3.72, 1.86, 10.78], [1.86, 18.63, 10.78], [1.86, 1.86, 12.63], [0.0, 0.0, 12.63], [0.0, 1.86, 14.49], [1.86, 0.0, 14.49], [1.85, 1.86, 16.32], [3.72, 18.59, 16.31], [3.71, 1.86, 18.02], [1.85, 18.5, 18.16], [1.85, 1.87, 19.53], [3.7, 0.13, 20.1], [3.72, 5.59, 7.11], [1.86, 3.72, 7.11], [1.86, 5.59, 8.91], [3.73, 3.73, 8.92], [3.72, 5.59, 10.78], [1.86, 3.72, 10.78], [1.86, 5.59, 12.63], [0.0, 3.73, 12.63], [0.0, 5.59, 14.49], [1.86, 3.73, 14.49], [1.86, 5.61, 16.33], [3.72, 3.76, 16.31], [3.69, 5.59, 18.23], [1.85, 3.85, 18.15], [1.79, 5.53, 20.05], [3.7, 3.61, 20.11], [3.72, 9.31, 7.11], [1.86, 7.45, 7.11], [1.86, 9.31, 8.91], [3.73, 7.45, 8.92], [3.72, 9.31, 10.78], [1.86, 7.45, 10.78], [1.86, 9.31, 12.63], [0.0, 7.45, 12.63], [0.0, 9.31, 14.49], [1.86, 7.45, 14.49], [1.88, 9.31, 16.35], [3.72, 7.45, 16.35], [0.05, 9.29, 18.2], [1.83, 7.4, 18.23], [1.94, 9.33, 19.86], [3.65, 7.41, 20.18], [3.72, 13.04, 7.11], [1.86, 11.17, 7.11], [1.86, 13.04, 8.91], [3.73, 11.18, 8.92], [3.72, 13.04, 10.78], [1.86, 11.18, 10.78], [1.86, 13.04, 12.63], [0.0, 11.18, 12.63], [0.0, 13.04, 14.49], [1.86, 11.18, 14.49], [1.88, 13.05, 16.36], [0.03, 11.18, 16.34], [0.04, 13.07, 18.22], [1.94, 11.19, 18.16], [1.93, 13.03, 19.89], [0.15, 11.17, 20.12], [3.72, 16.76, 7.11], [1.86, 14.9, 7.11], [1.86, 16.77, 8.91], [3.73, 14.9, 8.92], [3.72, 16.77, 10.78], [1.86, 14.9, 10.78], [1.86, 16.77, 12.63], [0.0, 14.9, 12.63], [0.0, 16.77, 14.49], [1.86, 14.9, 14.49], [1.86, 16.74, 16.33], [3.72, 14.9, 16.36], [3.7, 16.76, 18.25], [1.84, 14.95, 18.24], [1.8, 16.83, 20.07], [3.67, 14.95, 20.21], [3.06, 4.11, 31.29], [3.07, 6.07, 28.48], [1.82, 5.05, 25.34], [3.42, 5.15, 22.67], [1.2, 1.0, 31.29], [1.21, 2.96, 28.48], [3.72, 1.9, 25.31], [1.76, 1.89, 22.31], [3.06, 16.52, 31.29], [3.07, 18.49, 28.48], [1.88, 17.4, 25.32], [3.51, 17.28, 22.68], [1.2, 13.42, 31.29], [1.21, 15.38, 28.48], [0.02, 14.15, 25.24], [1.66, 14.33, 22.61], [3.06, 10.31, 31.29], [3.07, 12.28, 28.48], [1.46, 11.21, 25.57], [2.48, 11.23, 22.69], [1.2, 7.21, 31.29], [1.21, 9.17, 28.48], [0.03, 8.3, 25.21], [1.61, 8.12, 22.57]], "relaxed_positions_A": [[3.72, 1.86, 7.11], [1.86, 18.62, 7.11], [1.86, 1.86, 8.91], [3.73, 18.63, 8.92], [3.72, 1.86, 10.78], [1.86, 18.63, 10.78], [1.86, 1.86, 12.63], [0.0, 0.0, 12.63], [0.0, 1.86, 14.49], [1.86, 0.0, 14.49], [1.87, 1.86, 16.36], [3.72, 18.6, 16.34], [3.76, 1.86, 18.12], [1.86, 18.56, 18.19], [1.91, 1.86, 19.71], [3.75, 0.09, 20.18], [3.72, 5.59, 7.11], [1.86, 3.72, 7.11], [1.86, 5.59, 8.91], [3.73, 3.73, 8.92], [3.72, 5.59, 10.78], [1.86, 3.72, 10.78], [1.86, 5.59, 12.63], [0.0, 3.73, 12.63], [0.0, 5.59, 14.49], [1.86, 3.73, 14.49], [1.85, 5.61, 16.37], [3.72, 3.75, 16.34], [3.67, 5.59, 18.26], [1.86, 3.8, 18.2], [1.76, 5.57, 20.01], [3.74, 3.63, 20.18], [3.72, 9.31, 7.11], [1.86, 7.45, 7.11], [1.86, 9.31, 8.91], [3.73, 7.45, 8.92], [3.72, 9.31, 10.78], [1.86, 7.45, 10.78], [1.86, 9.31, 12.63], [0.0, 7.45, 12.63], [0.0, 9.31, 14.49], [1.86, 7.45, 14.49], [1.87, 9.31, 16.38], [3.71, 7.45, 16.37], [0.02, 9.29, 18.24], [1.82, 7.43, 18.25], [1.9, 9.34, 19.97], [3.62, 7.43, 20.23], [3.72, 13.04, 7.11], [1.86, 11.17, 7.11], [1.86, 13.04, 8.91], [3.73, 11.18, 8.92], [3.72, 13.04, 10.78], [1.86, 11.18, 10.78], [1.86, 13.04, 12.63], [0.0, 11.18, 12.63], [0.0, 13.04, 14.49], [1.86, 11.18, 14.49], [1.87, 13.05, 16.38], [0.02, 11.18, 16.36], [0.02, 13.07, 18.24], [1.93, 11.18, 18.2], [1.9, 13.02, 19.95], [0.13, 11.18, 20.12], [3.72, 16.76, 7.11], [1.86, 14.9, 7.11], [1.86, 16.77, 8.91], [3.73, 14.9, 8.92], [3.72, 16.77, 10.78], [1.86, 14.9, 10.78], [1.86, 16.77, 12.63], [0.0, 14.9, 12.63], [0.0, 16.77, 14.49], [1.86, 14.9, 14.49], [1.85, 16.75, 16.37], [3.72, 14.9, 16.36], [3.68, 16.76, 18.25], [1.82, 14.92, 18.25], [1.77, 16.78, 20.0], [3.63, 14.93, 20.23], [3.08, 3.98, 31.57], [3.09, 5.94, 28.76], [1.26, 4.91, 25.64], [3.01, 5.1, 22.68], [1.22, 0.87, 31.57], [1.23, 2.83, 28.76], [3.38, 1.81, 25.53], [1.49, 1.87, 22.51], [3.08, 16.4, 31.57], [3.09, 18.36, 28.76], [1.24, 17.32, 25.6], [2.97, 17.26, 22.68], [1.22, 13.29, 31.57], [1.23, 15.25, 28.76], [-0.31, 14.22, 25.59], [1.45, 14.25, 22.69], [3.08, 10.19, 31.57], [3.09, 12.15, 28.76], [1.13, 11.11, 25.68], [2.75, 11.17, 22.79], [1.22, 7.08, 31.57], [1.23, 9.04, 28.76], [-0.3, 8.03, 25.61], [1.45, 8.07, 22.7]], "largest_force_eV_per_A": 0.077}, "notes_on_the_results": {"warnings": ["The interface has rearranged, moving an atom of La in La by 1.5 Å. The work includes that, and another search could end elsewhere."]}, "run_times": ["structure search with the learned potential PET-MAD and D3 (104 atoms): 218 s on 16 vCPUs (AMD EPYC).", "r²SCAN+rVV10 relaxation of a slab in our DFT code, 4 runs (80 to 104 atoms): 44 to 1,956 s each on 16 vCPUs (AMD EPYC, Intel Xeon).", "r²SCAN+rVV10 single point of a slab in our DFT code, 4 runs (80 to 104 atoms): 68 to 394 s each on 16 vCPUs (AMD EPYC).", "r²SCAN+rVV10 relaxation of a slab in our DFT code (24 atoms): 324 s on 16 vCPUs (AMD EPYC).", "r²SCAN+rVV10 single point of a slab in our DFT code (24 atoms): 63 s on 16 vCPUs (AMD EPYC)."]}